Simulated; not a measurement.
{"material": "amorphous Al₂O₃ on AlGaAs₂", "family": "amorphous insulators on silicon, germanium and other cubic channels", "design": {"channel": "AlGaAs2", "host": "Al", "guest": null, "share": 0.3, "nitrogen": 0}, "what": "one periodic stack of amorphous Al₂O₃ and AlGaAs₂(001), with two interfaces", "formula": "Al86Ga24As40O105", "method": "A stack is periodic, with two abrupt interfaces on AlGaAs₂(001), and has no native oxide, interlayer, hydrogen or fixed charge. Both of the channel's faces end in Al and Ga. The insulator has just enough extra anions to take the electrons of the faces' cut bonds. The channel is an unstrained, ordered cell of eight atoms, and not a random alloy. The insulator was melted and quenched between the faces by the learned potential PET-MAD, with every mass set to 25 u, under restraints that keep the channel whole, its back bonds free of anions, the anions apart and the film unpolarised. Then r²SCAN relaxed it for up to about eight steps at one k-point, with the channel's inner planes held, and lined up the two sides by the potentials at their atoms. The insulator's edges are medians over 6 cells of the glass alone, which PET-MAD quenched and r²SCAN relaxed. They are from PBE0 with 1/ε∞ of exact exchange, in one snapshot of PET-MAD's zero-point and 300 K vibrations. The channel's edges are HSE06's at r²SCAN's lattice, with the valence edge raised as spin–orbit coupling raises r²SCAN's. The code is our DFT code, but for the channel's lattice and spin–orbit shift and the glass's ε∞, which are VASP's.", "check_against_measurements": {"summary": "This method failed its check, against internal photoemission from one group on 12 channels and photoemission from seven groups on silicon. Between channels, a change in the insulator's conduction edge over the channel's valence edge was 0.68 eV off (root mean square), where 0.5 was allowed and predicting no change gives 0.70. A change of insulator was 0.69 eV off for electrons, against 0.64, and 0.87 for holes, against 0.92. Without silica, both were about twice as far off as predicting no change. Against internal photoemission, the conduction edges of insulators other than silica lay 0.5 eV too low on silicon, on average, and 0.5 eV too high on germanium. Barriers for holes were 0.7 eV too high on average, and Al₂O₃'s and HfO₂'s on silicon 0.9 to 2.3 eV too high. Nine of the alloy channels weren't compared, SiGe among them. The channel's gap, which the barrier for electrons subtracts, is unchecked, as are the density, the permittivity and the bonds.", "properties": {}}, "caveats": ["The potential feels no long-range field, and it sets where the ions near the interface end up, and so the interface's dipole. Melting eight pairs again in r²SCAN moved their mean barriers by up to 0.7 eV, and the standard errors leave that out.", "A stack has a gap if r²SCAN gives it over 0.3 eV at its one k-point. The others are averaged in, and the mean is unsound if they are the majority.", "By our own rule, a cell is partly crystallised if its cations' strongest Bragg peak is over half a perfect crystal's. Glassy ones have 0.15 to 0.4 of it, and some lie between.", "The hybrid's gaps of these glasses can miss those of real films by about 2 eV either way. Silica's is 9.9 eV against a measured 8.9 (Afanas'ev and Stesmans, 2000)."], "this_stack": {"electron_barrier_ev": 0.963, "hole_barrier_ev": 4.551, "r2scan_gap_at_one_k_point_ev": 2.125}, "mean_of_all_stacks": {"electron_barrier_ev": 1.497, "hole_barrier_ev": 4.017, "percent_with_a_gap": 100.0}, "partly_crystallised": false, "strongest_bragg_peak_of_the_cations": 0.207, "mean_atom_of_the_channel_faces": {"bonds_to_insulator_anions": 2.188, "bonds_to_insulator_cations": 0.562, "bonds_along_the_face": 0.0, "share_with_under_four_bonds": 0.0}, "largest_force_left_ev_angstrom": 0.076, "quench_ps": 13.8, "structure_from_learned_potential": {"lattice_angstrom": [[11.347, 0.0, 0.0], [0.0, 11.347, 0.0], [0.0, 0.0, 31.296]], "sites_fractional": [["Al", 0.9659, 0.9572, 0.4621], ["Ga", 0.274, 0.273, 0.4558], ["Al", 0.9394, 0.4828, 0.4552], ["Ga", 0.2673, 0.7518, 0.4465], ["Al", 0.473, 0.9663, 0.4565], ["Ga", 0.7741, 0.2415, 0.4521], ["Al", 0.5011, 0.4826, 0.4446], ["Ga", 0.7534, 0.7605, 0.4389], ["As", 0.1151, 0.3804, 0.4162], ["As", 0.3702, 0.1176, 0.4108], ["As", 0.1199, 0.8718, 0.4115], ["As", 0.3832, 0.6203, 0.4033], ["As", 0.634, 0.358, 0.4055], ["As", 0.8902, 0.1096, 0.4085], ["As", 0.6187, 0.8885, 0.4052], ["As", 0.8688, 0.6171, 0.4004], ["Al", 0.0048, 0.249, 0.3651], ["Ga", 0.2447, 0.9987, 0.364], ["Al", 0.0027, 0.7487, 0.3621], ["Ga", 0.2431, 0.4946, 0.3641], ["Al", 0.4957, 0.2419, 0.3633], ["Ga", 0.7538, 0.0073, 0.3616], ["Al", 0.5026, 0.753, 0.3608], ["Ga", 0.7426, 0.4909, 0.3593], ["As", 0.1246, 0.125, 0.3173], ["As", 0.3754, 0.375, 0.3173], ["As", 0.1246, 0.625, 0.3173], ["As", 0.3754, 0.875, 0.3173], ["As", 0.6246, 0.125, 0.3173], ["As", 0.8754, 0.375, 0.3173], ["As", 0.6246, 0.625, 0.3173], ["As", 0.8754, 0.875, 0.3173], ["Al", 0.0, 0.0, 0.2719], ["Ga", 0.25, 0.25, 0.2719], ["Al", 0.0, 0.5, 0.2719], ["Ga", 0.25, 0.75, 0.2719], ["Al", 0.5, 0.0, 0.2719], ["Ga", 0.75, 0.25, 0.2719], ["Al", 0.5, 0.5, 0.2719], ["Ga", 0.75, 0.75, 0.2719], ["As", 0.1246, 0.375, 0.2266], ["As", 0.3754, 0.125, 0.2266], ["As", 0.1246, 0.875, 0.2266], ["As", 0.3754, 0.625, 0.2266], ["As", 0.6246, 0.375, 0.2266], ["As", 0.8754, 0.125, 0.2266], ["As", 0.6246, 0.875, 0.2266], ["As", 0.8754, 0.625, 0.2266], ["Al", 0.0, 0.25, 0.1813], ["Ga", 0.25, 0.0, 0.1813], ["Al", 0.0, 0.75, 0.1813], ["Ga", 0.25, 0.5, 0.1813], ["Al", 0.5, 0.25, 0.1813], ["Ga", 0.75, 0.0, 0.1813], ["Al", 0.5, 0.75, 0.1813], ["Ga", 0.75, 0.5, 0.1813], ["As", 0.1246, 0.125, 0.136], ["As", 0.3754, 0.375, 0.136], ["As", 0.1246, 0.625, 0.136], ["As", 0.3754, 0.875, 0.136], ["As", 0.6246, 0.125, 0.136], ["As", 0.8754, 0.375, 0.136], ["As", 0.6246, 0.625, 0.136], ["As", 0.8754, 0.875, 0.136], ["Al", 0.0, 0.0022, 0.0889], ["Ga", 0.253, 0.2465, 0.091], ["Al", 0.9984, 0.5043, 0.0911], ["Ga", 0.2533, 0.747, 0.0922], ["Al", 0.4965, 0.005, 0.0907], ["Ga", 0.7494, 0.257, 0.0875], ["Al", 0.5114, 0.4968, 0.0875], ["Ga", 0.7505, 0.7509, 0.0889], ["As", 0.1304, 0.3802, 0.0487], ["As", 0.3805, 0.1331, 0.0443], ["As", 0.1238, 0.8647, 0.049], ["As", 0.3884, 0.6382, 0.0455], ["As", 0.6233, 0.3665, 0.0374], ["As", 0.8875, 0.1417, 0.0394], ["As", 0.6228, 0.8845, 0.0445], ["As", 0.8826, 0.6306, 0.0438], ["Al", 0.0028, 0.2923, 0.9941], ["Ga", 0.2567, 0.9876, 0.0076], ["Al", 0.0195, 0.74, 0.993], ["Ga", 0.2847, 0.4836, 0.0088], ["Al", 0.4836, 0.2325, 0.9772], ["Ga", 0.7277, 0.0375, 0.0036], ["Al", 0.4736, 0.7902, 0.9963], ["Ga", 0.7735, 0.4854, 0.0003], ["Al", 0.5485, 0.2566, 0.8722], ["O", 0.205, 0.3594, 0.5975], ["Al", 0.0937, 0.3876, 0.5568], ["O", 0.6699, 0.0727, 0.5811], ["Al", 0.9586, 0.714, 0.6767], ["Al", 0.5838, 0.811, 0.9088], ["O", 0.3701, 0.1351, 0.9465], ["O", 0.3944, 0.7774, 0.6479], ["Al", 0.7125, 0.9983, 0.804], ["O", 0.3882, 0.3933, 0.4634], ["O", 0.4883, 0.6911, 0.55], ["Al", 0.3095, 0.21, 0.7551], ["O", 0.5461, 0.7359, 0.9536], ["O", 0.8631, 0.545, 0.8748], ["Al", 0.406, 0.9921, 0.929], ["O", 0.9966, 0.7308, 0.5473], ["O", 0.773, 0.9932, 0.944], ["Al", 0.5688, 0.1215, 0.7409], ["Al", 0.4065, 0.4045, 0.9283], ["Al", 0.5772, 0.8696, 0.7483], ["O", 0.4917, 0.3102, 0.6417], ["O", 0.8818, 0.8278, 0.472], ["O", 0.0582, 0.1774, 0.7981], ["O", 0.7977, 0.1278, 0.8005], ["Al", 0.2524, 0.2139, 0.6004], ["O", 0.3614, 0.3437, 0.7714], ["O", 0.0012, 0.9049, 0.6113], ["Al", 0.2792, 0.51, 0.5882], ["Al", 0.8391, 0.4391, 0.534], ["Al", 0.3226, 0.8087, 0.8624], ["O", 0.1455, 0.0965, 0.582], ["O", 0.7394, 0.7665, 0.9081], ["Al", 0.8867, 0.8231, 0.7627], ["O", 0.9907, 0.6427, 0.949], ["O", 0.0656, 0.495, 0.8987], ["Al", 0.7568, 0.9197, 0.6947], ["O", 0.9588, 0.3075, 0.8663], ["Al", 0.4466, 0.3698, 0.5171], ["O", 0.366, 0.1165, 0.5802], ["O", 0.2004, 0.928, 0.7278], ["O", 0.8726, 0.6871, 0.6286], ["O", 0.4463, 0.5312, 0.9053], ["O", 0.4172, 0.5736, 0.812], ["O", 0.3101, 0.0795, 0.7908], ["Al", 0.3755, 0.7841, 0.5249], ["O", 0.2362, 0.9361, 0.6408], ["Al", 0.031, 0.1452, 0.5393], ["O", 0.7442, 0.1459, 0.4959], ["O", 0.1842, 0.1755, 0.723], ["O", 0.8471, 0.374, 0.4792], ["O", 0.949, 0.9429, 0.795], ["O", 0.388, 0.3716, 0.9835], ["O", 0.9136, 0.4021, 0.9713], ["O", 0.7659, 0.9591, 0.6392], ["Al", 0.7758, 0.2192, 0.7102], ["O", 0.9146, 0.1515, 0.727], ["O", 0.2187, 0.5284, 0.9553], ["Al", 0.4904, 0.4476, 0.6182], ["O", 0.8148, 0.4488, 0.6394], ["O", 0.5503, 0.7342, 0.7739], ["O", 0.1884, 0.1445, 0.8742], ["Al", 0.3244, 0.9422, 0.7631], ["Al", 0.076, 0.9097, 0.941], ["Al", 0.2006, 0.0428, 0.6842], ["Al", 0.4362, 0.1806, 0.6629], ["O", 0.5223, 0.0511, 0.6503], ["O", 0.0587, 0.0867, 0.6664], ["O", 0.4515, 0.1469, 0.8598], ["O", 0.4132, 0.4358, 0.5663], ["Al", 0.942, 0.0988, 0.7792], ["Al", 0.4336, 0.1401, 0.5306], ["O", 0.9388, 0.5783, 0.7058], ["O", 0.1054, 0.2712, 0.9512], ["O", 0.1708, 0.5159, 0.5435], ["Al", 0.8222, 0.2187, 0.8499], ["O", 0.6915, 0.0736, 0.7041], ["O", 0.9508, 0.4129, 0.5745], ["O", 0.2221, 0.7071, 0.879], ["O", 0.5507, 0.3618, 0.8331], ["Al", 0.1446, 0.6459, 0.9228], ["Al", 0.16, 0.4056, 0.9265], ["O", 0.2858, 0.6902, 0.74], ["O", 0.7942, 0.3564, 0.8199], ["O", 0.2853, 0.1581, 0.652], ["O", 0.9189, 0.5666, 0.5019], ["Al", 0.0428, 0.2093, 0.7011], ["O", 0.4381, 0.9163, 0.7243], ["Al", 0.7588, 0.573, 0.6141], ["Al", 0.1388, 0.6688, 0.5448], ["Al", 0.4683, 0.4295, 0.7946], ["Al", 0.8593, 0.7169, 0.5145], ["O", 0.6916, 0.1811, 0.8801], ["O", 0.5422, 0.252, 0.5328], ["O", 0.0823, 0.2759, 0.5203], ["Al", 0.8963, 0.4371, 0.6873], ["O", 0.946, 0.8699, 0.9742], ["O", 0.7462, 0.5626, 0.5567], ["O", 0.5529, 0.9645, 0.9112], ["Al", 0.8459, 0.8615, 0.9315], ["O", 0.3347, 0.8322, 0.8043], ["O", 0.4958, 0.0233, 0.5058], ["O", 0.6005, 0.5717, 0.6206], ["Al", 0.8592, 0.306, 0.6093], ["O", 0.0284, 0.7382, 0.7587], ["Al", 0.012, 0.0529, 0.616], ["Al", 0.7373, 0.6124, 0.8953], ["O", 0.1632, 0.034, 0.9542], ["O", 0.3158, 0.8775, 0.561], ["Al", 0.9235, 0.4403, 0.8398], ["Al", 0.6634, 0.6328, 0.7927], ["O", 0.9735, 0.8833, 0.8958], ["O", 0.1159, 0.7413, 0.6754], ["O", 0.3781, 0.9032, 0.9751], ["Al", 0.9095, 0.9532, 0.8517], ["O", 0.2418, 0.712, 0.5051], ["Al", 0.9496, 0.602, 0.7632], ["Al", 0.9205, 0.7967, 0.5902], ["O", 0.7442, 0.9002, 0.7588], ["Al", 0.6602, 0.0761, 0.9212], ["O", 0.3214, 0.955, 0.8817], ["Al", 0.6845, 0.1924, 0.5431], ["Al", 0.1613, 0.7709, 0.7299], ["Al", 0.7115, 0.3725, 0.7733], ["O", 0.4731, 0.7628, 0.8705], ["O", 0.8105, 0.372, 0.727], ["O", 0.5536, 0.496, 0.4982], ["O", 0.6118, 0.1308, 0.9717], ["O", 0.762, 0.5412, 0.944], ["O", 0.8865, 0.8326, 0.7037], ["O", 0.2808, 0.3291, 0.9075], ["Al", 0.6934, 0.9132, 0.5899], ["O", 0.0141, 0.0281, 0.5064], ["O", 0.9897, 0.4904, 0.7943], ["O", 0.9307, 0.0992, 0.8661], ["Al", 0.4852, 0.6076, 0.8627], ["O", 0.6486, 0.2491, 0.7479], ["O", 0.758, 0.3186, 0.5637], ["O", 0.5246, 0.3033, 0.9252], ["Al", 0.0537, 0.1898, 0.8528], ["O", 0.3838, 0.5594, 0.6272], ["O", 0.7916, 0.8229, 0.5601], ["O", 0.4313, 0.1632, 0.7198], ["O", 0.6412, 0.6144, 0.8497], ["O", 0.326, 0.241, 0.512], ["Al", 0.6796, 0.0943, 0.64], ["O", 0.5749, 0.8321, 0.6115], ["O", 0.6157, 0.4958, 0.7703], ["O", 0.7711, 0.2198, 0.6507], ["Al", 0.3193, 0.0879, 0.8485], ["Al", 0.6153, 0.6143, 0.5263], ["O", 0.4005, 0.8338, 0.4712], ["O", 0.1494, 0.78, 0.9561], ["Al", 0.488, 0.6912, 0.6119], ["Al", 0.2713, 0.9928, 0.5896], ["O", 0.9367, 0.1652, 0.5872], ["O", 0.209, 0.6738, 0.5958], ["O", 0.5708, 0.0113, 0.7809], ["Al", 0.3907, 0.6982, 0.779], ["O", 0.6233, 0.8402, 0.6945], ["Al", 0.9241, 0.5138, 0.9291], ["O", 0.9955, 0.3287, 0.6711], ["O", 0.7074, 0.6962, 0.492], ["Al", 0.4995, 0.8903, 0.6636], ["Al", 0.2236, 0.1781, 0.9305], ["O", 0.8127, 0.6784, 0.7776], ["Al", 0.238, 0.7743, 0.6387], ["O", 0.7578, 0.9269, 0.8491]]}, "structure_after_r2scan": {"lattice_angstrom": [[11.347, 0.0, 0.0], [0.0, 11.347, 0.0], [0.0, 0.0, 31.296]], "sites_fractional": [["Al", 0.9628, 0.9578, 0.4635], ["Ga", 0.2703, 0.2737, 0.4558], ["Al", 0.9353, 0.4838, 0.457], ["Ga", 0.2635, 0.7523, 0.4475], ["Al", 0.47, 0.9679, 0.4583], ["Ga", 0.7699, 0.242, 0.453], ["Al", 0.4974, 0.4827, 0.4457], ["Ga", 0.7488, 0.7606, 0.4398], ["As", 0.1117, 0.3811, 0.4171], ["As", 0.3687, 0.119, 0.4117], ["As", 0.1177, 0.8733, 0.4126], ["As", 0.3807, 0.6219, 0.4045], ["As", 0.632, 0.3596, 0.4066], ["As", 0.888, 0.1108, 0.4098], ["As", 0.6158, 0.89, 0.4064], ["As", 0.8667, 0.6181, 0.4018], ["Al", 0.0033, 0.2485, 0.3652], ["Ga", 0.2447, 0.9985, 0.364], ["Al", 0.0017, 0.7488, 0.3626], ["Ga", 0.2422, 0.4946, 0.3641], ["Al", 0.4955, 0.2421, 0.3634], ["Ga", 0.7535, 0.0065, 0.362], ["Al", 0.5019, 0.7531, 0.3611], ["Ga", 0.7424, 0.4912, 0.3596], ["As", 0.1246, 0.125, 0.3173], ["As", 0.3754, 0.375, 0.3173], ["As", 0.1246, 0.625, 0.3173], ["As", 0.3754, 0.875, 0.3173], ["As", 0.6246, 0.125, 0.3173], ["As", 0.8754, 0.375, 0.3173], ["As", 0.6246, 0.625, 0.3173], ["As", 0.8754, 0.875, 0.3173], ["Al", 0.0, 0.0, 0.2719], ["Ga", 0.25, 0.25, 0.2719], ["Al", 0.0, 0.5, 0.2719], ["Ga", 0.25, 0.75, 0.2719], ["Al", 0.5, 0.0, 0.2719], ["Ga", 0.75, 0.25, 0.2719], ["Al", 0.5, 0.5, 0.2719], ["Ga", 0.75, 0.75, 0.2719], ["As", 0.1246, 0.375, 0.2266], ["As", 0.3754, 0.125, 0.2266], ["As", 0.1246, 0.875, 0.2266], ["As", 0.3754, 0.625, 0.2266], ["As", 0.6246, 0.375, 0.2266], ["As", 0.8754, 0.125, 0.2266], ["As", 0.6246, 0.875, 0.2266], ["As", 0.8754, 0.625, 0.2266], ["Al", 0.0, 0.25, 0.1813], ["Ga", 0.25, 0.0, 0.1813], ["Al", 0.0, 0.75, 0.1813], ["Ga", 0.25, 0.5, 0.1813], ["Al", 0.5, 0.25, 0.1813], ["Ga", 0.75, 0.0, 0.1813], ["Al", 0.5, 0.75, 0.1813], ["Ga", 0.75, 0.5, 0.1813], ["As", 0.1246, 0.125, 0.136], ["As", 0.3754, 0.375, 0.136], ["As", 0.1246, 0.625, 0.136], ["As", 0.3754, 0.875, 0.136], ["As", 0.6246, 0.125, 0.136], ["As", 0.8754, 0.375, 0.136], ["As", 0.6246, 0.625, 0.136], ["As", 0.8754, 0.875, 0.136], ["Al", 0.9984, 0.0022, 0.0892], ["Ga", 0.252, 0.247, 0.0918], ["Al", 0.9971, 0.5045, 0.0912], ["Ga", 0.2521, 0.7477, 0.0928], ["Al", 0.4964, 0.0043, 0.0907], ["Ga", 0.7479, 0.2566, 0.0881], ["Al", 0.5097, 0.4967, 0.0878], ["Ga", 0.7494, 0.7514, 0.0895], ["As", 0.1276, 0.3783, 0.0495], ["As", 0.3764, 0.1317, 0.0449], ["As", 0.1191, 0.8621, 0.0494], ["As", 0.3851, 0.6367, 0.0461], ["As", 0.6188, 0.3634, 0.0381], ["As", 0.8841, 0.14, 0.0399], ["As", 0.6205, 0.8813, 0.0446], ["As", 0.877, 0.6281, 0.0443], ["Al", 0.9976, 0.2911, 0.9958], ["Ga", 0.2509, 0.9867, 0.0089], ["Al", 0.0115, 0.7373, 0.9942], ["Ga", 0.2805, 0.4825, 0.0099], ["Al", 0.4783, 0.2309, 0.9789], ["Ga", 0.7218, 0.0369, 0.0048], ["Al", 0.4684, 0.788, 0.9975], ["Ga", 0.7676, 0.4822, 0.001], ["Al", 0.5426, 0.2546, 0.873], ["O", 0.1944, 0.3602, 0.5995], ["Al", 0.0843, 0.3884, 0.5581], ["O", 0.6617, 0.0744, 0.5824], ["Al", 0.9502, 0.7155, 0.6773], ["Al", 0.5766, 0.8091, 0.91], ["O", 0.3622, 0.1327, 0.9485], ["O", 0.3868, 0.7769, 0.6497], ["Al", 0.7042, 0.9971, 0.8056], ["O", 0.3833, 0.3947, 0.4644], ["O", 0.482, 0.6929, 0.5514], ["Al", 0.3023, 0.2093, 0.7567], ["O", 0.5385, 0.7331, 0.9546], ["O", 0.8567, 0.5433, 0.8755], ["Al", 0.3987, 0.9901, 0.9308], ["O", 0.9897, 0.733, 0.5487], ["O", 0.7661, 0.9921, 0.9456], ["Al", 0.5614, 0.1204, 0.7417], ["Al", 0.4008, 0.4012, 0.9292], ["Al", 0.5687, 0.8694, 0.7494], ["O", 0.483, 0.3113, 0.643], ["O", 0.8776, 0.8286, 0.473], ["O", 0.0494, 0.1758, 0.7996], ["O", 0.7901, 0.126, 0.8025], ["Al", 0.2414, 0.2146, 0.602], ["O", 0.3521, 0.3429, 0.774], ["O", 0.9913, 0.9042, 0.6146], ["Al", 0.2697, 0.5116, 0.5898], ["Al", 0.8303, 0.44, 0.5348], ["Al", 0.3139, 0.8075, 0.8637], ["O", 0.1354, 0.0953, 0.5844], ["O", 0.7322, 0.7635, 0.9102], ["Al", 0.8783, 0.8222, 0.7638], ["O", 0.9813, 0.6411, 0.95], ["O", 0.0595, 0.4937, 0.9003], ["Al", 0.7486, 0.9201, 0.6956], ["O", 0.9521, 0.3067, 0.8675], ["Al", 0.438, 0.3719, 0.5182], ["O", 0.3546, 0.1177, 0.5813], ["O", 0.1918, 0.928, 0.7294], ["O", 0.8634, 0.6875, 0.6296], ["O", 0.4402, 0.5274, 0.9058], ["O", 0.4092, 0.5732, 0.8132], ["O", 0.3036, 0.0784, 0.7924], ["Al", 0.3688, 0.7863, 0.526], ["O", 0.2282, 0.9367, 0.6425], ["Al", 0.0203, 0.1447, 0.5411], ["O", 0.7353, 0.1471, 0.4969], ["O", 0.1774, 0.1742, 0.725], ["O", 0.8425, 0.3747, 0.4808], ["O", 0.9402, 0.9416, 0.7965], ["O", 0.3837, 0.3707, 0.9847], ["O", 0.9076, 0.401, 0.9734], ["O", 0.756, 0.96, 0.6403], ["Al", 0.768, 0.2201, 0.7114], ["O", 0.9063, 0.1529, 0.7287], ["O", 0.2107, 0.5279, 0.9572], ["Al", 0.4815, 0.4489, 0.6192], ["O", 0.807, 0.4485, 0.6408], ["O", 0.5423, 0.7339, 0.7755], ["O", 0.1825, 0.1432, 0.8754], ["Al", 0.316, 0.9414, 0.7645], ["Al", 0.0677, 0.9077, 0.9429], ["Al", 0.1928, 0.043, 0.6856], ["Al", 0.4273, 0.1816, 0.664], ["O", 0.5146, 0.0522, 0.6523], ["O", 0.0501, 0.0876, 0.6686], ["O", 0.4467, 0.1431, 0.8617], ["O", 0.403, 0.4378, 0.5674], ["Al", 0.9335, 0.0976, 0.7803], ["Al", 0.4232, 0.1419, 0.5317], ["O", 0.9301, 0.5804, 0.7069], ["O", 0.1, 0.2699, 0.9531], ["O", 0.161, 0.5168, 0.5452], ["Al", 0.8157, 0.2175, 0.8512], ["O", 0.6852, 0.0735, 0.7057], ["O", 0.9411, 0.4125, 0.5759], ["O", 0.2127, 0.7067, 0.8806], ["O", 0.5442, 0.359, 0.8336], ["Al", 0.1351, 0.644, 0.9241], ["Al", 0.154, 0.4046, 0.9282], ["O", 0.2775, 0.6908, 0.7411], ["O", 0.7871, 0.3552, 0.821], ["O", 0.2765, 0.1591, 0.6536], ["O", 0.9115, 0.5675, 0.5039], ["Al", 0.0365, 0.2105, 0.7034], ["O", 0.4294, 0.9155, 0.7263], ["Al", 0.7501, 0.5725, 0.6152], ["Al", 0.1317, 0.67, 0.5458], ["Al", 0.4607, 0.429, 0.7958], ["Al", 0.8544, 0.7192, 0.5148], ["O", 0.6858, 0.1807, 0.8819], ["O", 0.5322, 0.2534, 0.5347], ["O", 0.0731, 0.2747, 0.5227], ["Al", 0.8885, 0.4385, 0.6887], ["O", 0.9378, 0.8673, 0.976], ["O", 0.7365, 0.5615, 0.5583], ["O", 0.5459, 0.962, 0.9137], ["Al", 0.8382, 0.8601, 0.933], ["O", 0.3264, 0.831, 0.8059], ["O", 0.487, 0.0232, 0.5084], ["O", 0.5921, 0.5729, 0.6227], ["Al", 0.8476, 0.3068, 0.6096], ["O", 0.0206, 0.7385, 0.7602], ["Al", 0.0026, 0.0526, 0.6182], ["Al", 0.731, 0.6102, 0.8962], ["O", 0.1553, 0.0319, 0.9559], ["O", 0.3077, 0.8748, 0.5639], ["Al", 0.9165, 0.4386, 0.8402], ["Al", 0.6557, 0.6329, 0.7937], ["O", 0.9657, 0.8826, 0.8974], ["O", 0.1076, 0.7416, 0.6766], ["O", 0.3727, 0.9023, 0.9773], ["Al", 0.9016, 0.9523, 0.8533], ["O", 0.2356, 0.7133, 0.5066], ["Al", 0.9433, 0.6016, 0.7642], ["Al", 0.9121, 0.7979, 0.5911], ["O", 0.7358, 0.8984, 0.7607], ["Al", 0.653, 0.0744, 0.9225], ["O", 0.3142, 0.9536, 0.8834], ["Al", 0.6741, 0.1931, 0.5436], ["Al", 0.1528, 0.7709, 0.7308], ["Al", 0.7026, 0.3719, 0.7746], ["O", 0.464, 0.7612, 0.8723], ["O", 0.8013, 0.3735, 0.7283], ["O", 0.5471, 0.4963, 0.4998], ["O", 0.606, 0.1295, 0.9733], ["O", 0.7544, 0.5362, 0.9444], ["O", 0.8776, 0.8327, 0.7051], ["O", 0.274, 0.3273, 0.9092], ["Al", 0.6845, 0.9147, 0.5905], ["O", 0.0047, 0.0244, 0.5098], ["O", 0.9842, 0.4901, 0.7954], ["O", 0.9244, 0.0982, 0.8677], ["Al", 0.4772, 0.6067, 0.8637], ["O", 0.6407, 0.2483, 0.7492], ["O", 0.7481, 0.3189, 0.5645], ["O", 0.518, 0.2996, 0.9262], ["Al", 0.0474, 0.1885, 0.8541], ["O", 0.3749, 0.5598, 0.6289], ["O", 0.7837, 0.8243, 0.5614], ["O", 0.4236, 0.1635, 0.7212], ["O", 0.6335, 0.6144, 0.8509], ["O", 0.3174, 0.2429, 0.5127], ["Al", 0.6713, 0.0956, 0.6409], ["O", 0.5669, 0.8336, 0.6128], ["O", 0.6069, 0.4957, 0.7717], ["O", 0.7624, 0.2212, 0.6522], ["Al", 0.3138, 0.0862, 0.8498], ["Al", 0.6089, 0.616, 0.527], ["O", 0.3948, 0.8364, 0.4728], ["O", 0.1407, 0.7775, 0.9579], ["Al", 0.4799, 0.6919, 0.6129], ["Al", 0.2623, 0.9929, 0.591], ["O", 0.9276, 0.1659, 0.5898], ["O", 0.2001, 0.6731, 0.5975], ["O", 0.5634, 0.0113, 0.7821], ["Al", 0.3827, 0.6977, 0.7799], ["O", 0.6149, 0.8415, 0.6959], ["Al", 0.917, 0.5111, 0.9299], ["O", 0.9921, 0.3329, 0.6754], ["O", 0.7022, 0.6974, 0.4933], ["Al", 0.4923, 0.8902, 0.664], ["Al", 0.2164, 0.1758, 0.9318], ["O", 0.8056, 0.6771, 0.7794], ["Al", 0.2306, 0.7751, 0.6397], ["O", 0.7496, 0.9276, 0.8512]]}, "definitions": "The barrier for holes is the channel's valence edge less the insulator's, and that for electrons is the insulator's conduction edge less the channel's. By our own rule, the glass's valence edge passes over one filled level for every 20 anions, which in oxides usually puts it 0.2 to 0.7 eV under the highest, and with nitrogen can put it further. Its conduction edge passes over up to as many empty levels that are spread over fewer than ten atoms.", "run_times": ["r²SCAN and HSE06 on the channel's crystal in our DFT code (8 atoms): 41 s on 16 vCPUs (AMD EPYC).", "melt, quench and vibrations of the glass with PET-MAD, 6 runs (125 atoms): 1,840 to 2,189 s each on 4 vCPUs (Intel Xeon).", "r²SCAN relaxation of the glass in our DFT code, 6 runs (125 atoms): 111 to 282 s each on 16 vCPUs (AMD EPYC, Intel Xeon).", "levels of the glass in our DFT code, once with HSE06 and twice with dielectric-dependent PBE0, 6 runs (125 atoms): 141 to 354 s each on 16 vCPUs (AMD EPYC, Intel Xeon).", "melt and quench of the insulator on the channel with PET-MAD, 10 runs (255 atoms): 1,080 to 1,514 s each on 16 vCPUs (AMD EPYC).", "r²SCAN relaxation of the stack in our DFT code, 10 runs (255 atoms): 149 to 390 s each on 16 vCPUs (AMD EPYC, Intel Xeon)."]}